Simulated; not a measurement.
{"formula": "C15H18N2O2S", "space_group": "P-1", "property": "refractive index and optical absorption", "method": {"name": "r²SCAN+rVV10 by independent particles, moved to HSE06's gap, without excitons, local fields, phonons or spin–orbit coupling", "program": "dft", "known_error": "In our tests on three crystals of molecules or rare-gas atoms the refractive index was 6 to 9% too high, partly because their relaxed cells are denser than the measured ones."}, "notes": ["Local fields, which are strong in a molecule or a molecular ion, would lower the index most along its bonds, and can halve the birefringence, though they hardly changed a carbonate's.", "The onsets rest on HSE06's gap, which is too narrow in such crystals, and leave out excitons, which lower a real edge and so take back much of that error, or reverse it. In our two tests, that gap lay 0.3 and 0.4 eV above the measured edge of absorption.", "Coordinates of k are in the reciprocal axes of the conventional cell.", "The remaining notes are on the crystal's structure and ground state.", "In a crystal of molecules, the gap in r²SCAN+rVV10 was typically 35 to 45% narrower than by G₀W₀ in our tests."], "values": {"refractive_index_at_long_wavelengths": 1.78, "electronic_permittivity": 3.18, "refractive_index_at_589_nm": 1.83, "refractive_index_at_589_nm_by_polarisation": {"at 27° from a": 1.77, "at 21° from b": 1.83, "at 27° from c": 1.9}, "birefringence_at_long_wavelengths": 0.118, "birefringence_at_589_nm": 0.133, "abbe_number": 21, "onset_of_direct_absorption_at_1_per_μm_eV": 3.98, "onset_above_band_gap_eV": 0.04, "onset_of_direct_absorption_at_10_per_μm_eV": 4.06, "direct_absorption_at_589_nm_per_μm": 0, "efficiency_of_an_ideal_solar_cell_0.5_μm_thick_by_direct_absorption_percent": 0.0}, "structure": {"cell": {"a": 7.909, "b": 7.891, "c": 11.789, "alpha": 86.65, "beta": 80.67, "gamma": 66.58}, "sites": [["C", "2i", 0.0457, 0.2266, 0.0033], ["C", "2i", 0.0592, 0.3771, 0.8206], ["C", "2i", 0.1328, 0.5776, 0.1768], ["C", "2i", 0.1504, 0.2792, 0.912], ["C", "2i", 0.1424, 0.7343, 0.9929], ["C", "2i", 0.1719, 0.9429, 0.3199], ["C", "2i", 0.2175, 0.1887, 0.5674], ["C", "2i", 0.2242, 0.9666, 0.4317], ["C", "2i", 0.2282, 0.6365, 0.084], ["C", "2i", 0.2451, 0.4647, 0.2663], ["C", "2i", 0.2509, 0.7889, 0.8921], ["C", "2i", 0.3229, 0.0396, 0.6331], ["C", "2i", 0.3234, 0.8221, 0.4966], ["C", "2i", 0.3517, 0.2295, 0.9217], ["C", "2i", 0.3714, 0.861, 0.5982], ["H", "2i", 0.0208, -0.0074, 0.3245], ["H", "2i", 0.1147, 0.152, 0.0742], ["H", "2i", 0.0883, 0.2473, 0.4234], ["H", "2i", 0.1723, 0.4987, 0.354], ["H", "2i", 0.1607, 0.907, 0.8477], ["H", "2i", 0.2368, 0.7983, 0.2948], ["H", "2i", 0.2174, 0.0242, 0.2531], ["H", "2i", 0.2797, 0.3178, 0.2527], ["H", "2i", 0.3172, 0.6748, 0.8302], ["H", "2i", 0.3642, 0.0694, 0.71], ["H", "2i", 0.3662, 0.682, 0.4672], ["H", "2i", 0.3754, 0.603, 0.0832], ["H", "2i", 0.3752, 0.4849, 0.2582], ["H", "2i", 0.3602, 0.8228, 0.9184], ["H", "2i", 0.3804, 0.1602, 1.0034], ["H", "2i", 0.3829, 0.3522, 0.9188], ["H", "2i", 0.4485, 0.1394, 0.8523], ["H", "2i", 0.4498, 0.7474, 0.6496], ["O", "2i", 0.0696, 0.653, 0.6915], ["O", "2i", 0.3694, 0.4019, 0.7136], ["N", "2i", 0.1531, 0.3699, 0.5864], ["N", "2i", 0.1719, 0.1418, 0.4698], ["S", "2i", 0.1762, 0.4552, 0.6992]], "relaxed_in": "r²SCAN+rVV10", "starting_structure": "a measured one from the Crystallography Open Database"}, "ground_state": {"method": "r²SCAN+rVV10", "program": "dft", "energy_above_hull_meV_per_atom": 171, "magnetic_order": "none"}, "notes_on_the_results": {"notes": ["Every transition is moved up by 0.79 eV, which makes the least direct gap 3.97 eV, as in HSE06. The band gap in HSE06 is 3.95 eV, and without phonons nothing is absorbed between the two.", "The transition across r²SCAN+rVV10's least direct gap, at the zone-boundary point k = (0.5, 0.5, 0), is forbidden or nearly so: its Kane energy 2|p|²/m is under 0.01 eV. The first transition at that point whose mean Kane energy is 1 eV or more lies 0.24 eV higher. But absorption is strong just above that gap, so the transition across the least direct gap doesn't describe the edge.", "Some polarisation reaches 1 per μm at 3.97 eV, and at 4.61 eV all of them do, a spread of 0.64 eV. The first polarisation lies at 39° from b and the last at 46° from b, 85° apart. In between, the strongest absorption falls back to 0.10 per μm, at 4.47 eV.", "Up to 11 eV, the mean ε₂, smoothed by 0.1 eV, has 5 peaks, of which the lowest in energy and the most prominent are 2.5 at 4.2 eV, 5.8 at 5.4 eV, 3.4 at 5.9 eV and 1.3 at 7.7 eV."]}, "run_times": {"this_property": ["HSE06 single point with band energies (76 atoms, 12 k-points, bands at 6 k-points): 71 s on 32 vCPUs (Intel Xeon).", "r²SCAN+rVV10 single point with independent-particle optics (76 atoms, 32 k-points, 8-point k-mesh for the optics, 277 bands, k·p interpolation between the k-points): 38 s on 16 vCPUs (AMD EPYC).", "r²SCAN+rVV10 single point with independent-particle optics (76 atoms, 32 k-points, 1 k-point for the optics, 103 empty bands): 1.7 min on 16 vCPUs (Intel Xeon).", "Together these used 75 vCPU-minutes."]}}